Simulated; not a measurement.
{"formula": "SrGeP2", "space_group": "I-42d", "property": "orbital make-up of the electronic states", "method": {"name": "r²SCAN, with Löwdin's projections of the states", "program": "our DFT code", "known_error": "In our tests on 61 crystals, our DFT code and VASP agreed within 0.05 eV on a centre and 1 point on a share nine times in ten, but another choice of orbitals often changes a share by 10 to 60% of itself, and typically moves a centre by 0.1 eV, or by 0.3 for an early metal's d and 0.7 for a metal's p."}, "notes": ["Our DFT code projects the states on free atoms' orbitals, made orthogonal by Löwdin's method, and our own script averages over energy, so counts and shares are approximate.", "A shell's centre is the mean energy of the middle 80% of its filled states, over all its element's atoms, and its marks are the means around their 10% and 90% points. Its count includes its share of the bonds, so a formally empty shell has one too.", "Energies are from the valence-band top, and states are counted down to −17 eV. A shell may have gaps between its marks, so its centre is a mean and needn't be a level. Weight in a distant band can pull a mark far out, and the centre too.", "The shares of the highest filled and the lowest empty state are means over any states that are degenerate with them. Those within 0.3 eV can differ, since a flatter band nearby can outweigh that state.", "The rest of the states lies in shells that aren't named, such as most elements' outer s, or in no orbital, as between the atoms. Most metals' empty p shells aren't projected on, so their neighbours' counts and shares take in part of that weight.", "The empty d shell of Sr is projected on for the shares, and not for the counts.", "The d shell of Sr is wide enough to take in part of the neighbours' states, so its weight in the filled states can be too high."], "structure": {"cell": {"a": 6.961, "c": 8.03}, "sites": [["Sr", "4a", 0, 0, 0], ["Ge", "4b", 0, 0, 0.5], ["P", "8d", 0.3332, 0.25, 0.125]], "relaxed_in": "r²SCAN", "starting_structure": "a calculated one from the Alexandria database"}, "values": {"filled_shells": {"Ge 4s": {"electrons_per_atom": 1.2, "centre_eV": -10.38, "lower_mark_eV": -13.2, "upper_mark_eV": -5.6}, "Ge 4p": {"electrons_per_atom": 2.5, "centre_eV": null, "lower_mark_eV": null, "upper_mark_eV": -2.4}, "P 3p": {"electrons_per_atom": 4.1, "centre_eV": -2.77, "lower_mark_eV": -6.3, "upper_mark_eV": -1.2}}, "shares_within_0.3_eV_of_the_valence_band_top_percent": {"P 3p": 91, "Sr 4d": 3, "Ge 4p": 2, "the rest": 4}, "shares_within_0.3_eV_of_the_conduction_band_bottom_percent": {"Sr 4d": 33, "Ge 4s": 28, "P 3p": 25, "Ge 4p": 3, "the rest": 11}, "shares_of_the_highest_filled_state_percent": {"P 3p": 94, "Sr 4d": 3, "Ge 4p": 1, "the rest": 2}, "shares_of_the_lowest_empty_state_percent": {"Sr 4d": 38, "Ge 4s": 29, "P 3p": 19, "Ge 4p": 3, "the rest": 12}}, "ground_state": {"method": "r²SCAN", "program": "our DFT code", "energy_above_hull_meV_per_atom": 63, "magnetic_order": "none"}, "notes_on_the_results": {"notes": ["Part of Ge 4p lies far down, among the s bands, which pull its lower mark down to −10.9 eV, and can pull its centre too, which comes out at −5.68 eV, so neither is given as a value.", "The remaining notes are on the crystal's structure and ground state.", "At its size, the gap in r²SCAN is typically 20 to 40% too narrow, by our tests, and can be under half the real one."]}, "run_times": {"this_property": ["Our DFT code, r²SCAN single point with density of states, 2 runs (8 atoms, 5×5×5 k-mesh, 11×11×11 k-mesh for the density of states): 14 to 15 s each on 16 vCPUs (AMD EPYC).", "Of these, the runs added for the analysis of the shells (methods run: r²SCAN) used 3.7 vCPU-minutes.", "Of these, the runs added for the analysis of the band edges (methods run: r²SCAN) used 4.0 vCPU-minutes.", "A calculation may also rest on runs that weren't added for it."]}}